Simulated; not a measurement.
{"formula": "La2PtCuAu", "space_group": "P2_1/m", "property": "Bader charges", "method": {"name": "r²SCAN, with Bader's analysis of the density", "program": "our DFT code", "known_error": "In our tests on over 100 crystals, our DFT code's and VASP's mean charges of an element differed by 0.01 e in the median, and by about 0.3 e at most, in perchlorates, where our DFT code's match a calculation with all the electrons."}, "notes": ["A Bader charge is not an oxidation state: in a salt it's usually smaller, and in an alloy it also counts how the atoms share the space.", "Our own script averages the atoms' charges, and gives any maximum of the density on a bond between two like atoms of a non-metal or metalloid to those atoms.", "Electrons between the atoms, as in an electride, count as an atom's unless the density has a maximum there.", "The values leave out spin–orbit coupling."], "structure": {"cell": {"a": 7.515, "b": 4.483, "c": 7.42, "beta": 108.15}, "sites": [["La", "2e", 0.0575, 0.25, 0.2057], ["La", "2e", 0.6398, 0.25, 0.3505], ["Pt", "2e", 0.091, 0.25, 0.6214], ["Cu", "2e", 0.3411, 0.25, 0.952], ["Au", "2e", 0.6576, 0.25, 0.8357]], "relaxed_in": "r²SCAN", "starting_structure": "a calculated one from the Alexandria database"}, "values": {"mean_charges_e": {"La": 1.48, "Pt": -1.39, "Cu": -0.19, "Au": -1.38}, "mean_basin_volumes_Å3": {"La": 22.9, "Pt": 26.0, "Cu": 16.3, "Au": 30.7}}, "ground_state": {"method": "r²SCAN", "program": "our DFT code", "energy_above_hull_meV_per_atom": 87, "magnetic_order": "none"}, "run_times": {"this_property": ["Our DFT code, r²SCAN single point with Bader charges (10 atoms, 384 k-points): 15 s on 16 vCPUs (AMD EPYC)."]}}